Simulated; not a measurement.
{"step": "Rh(acac)(cod)* → Rh(cod)* + acac*", "covered_by": "O*, 8 in the cell, or 5.1 a nm²", "abbreviations": {"acac": "acetylacetonate, C5H7O2", "cod": "1,5-cyclooctadiene, C8H12"}, "face": "Rh(111)", "about": "Part of a network of reactions for the thermal atomic layer deposition of Rh on itself. The slab was cut from the crystal at rev-vdW-DF2's lattice (a = 3.811 Å), and is 6.6 Å thick, with its lowest 50% of atoms held. In rev-vdW-DF2's tests of this slab with Cl, CO and an adatom, a finer k-mesh than the energies' moved an energy of adsorption by up to 0.01 eV (0.6%), a wider cell (where the site was the same) by 0.04 eV (2.1%), and more held layers by 0.06 eV (3.0%), where the percentages are of those energies' mean size. The clean slab has no moment in rev-vdW-DF2, but r²SCAN+rVV10 has a magnetic state that is 3 meV an atom lower, which isn't used.", "method": "Plane-wave PAW DFT in our DFT code. rev-vdW-DF2 made the structures and vibrations, from starts that learned potentials proposed, and r²SCAN+rVV10, optB88-vdW and RPBE are single points on those structures. optB88-vdW is close kin to rev-vdW-DF2, so their agreement shows little. RPBE has no dispersion, so it binds large fragments too weakly, to the slab and to each other. A star marks what is adsorbed. Energies are electronic, with no zero-point energy unless they say so. PET-MAD ran with D3 dispersion. The slab is Rh100, with its lowest 50 atoms held, in a cell of 1.57 nm² by 25 Å, with a dipole correction. Its k-mesh is 2×2 shifted for structures and 3×3 for energies, which are extrapolated from a Gaussian smearing of 0.2 eV. Each energy had a search for lower electronic states. rev-vdW-DF2's also tested for a magnet, and the other methods have spin only where it found one. In a bond or a structure the slab's atoms are marked (s) and the layer's (l), and z is from the slab's highest atom under the layer alone. Atoms count as bonded within 1.22 times the sum of their covalent radii plus 0.1 Å, and hollows of different stacking aren't told apart. Wavenumbers are with the slab held still, so by the reduced mass the stretch of a bond to one of its atoms is too low, by up to about half where that atom is much the lighter. The layer is held still too, so the stretch of a heavy atom's bond to one of its light atoms can be several times too low. The layer's copies are spectators, and whatever the equation names is added to them. Every structure has that same count, which stay whole on the slab but are arranged anew, and its energy is taken against the layer alone, as its own search arranged it, which needn't be the lowest way. What is added can squeeze the spectators into the rest of a small cell, which can cost more than on a wide face at this coverage. Only a metal atom that is added, bare or in a complex, may bond to spectators, and not if one of its ligands is their like. Any other bond to one counts as another species, and so as another step. Whether such a layer would form, or last at a process's temperature, isn't tested here. Each reactant and product is at its lowest found, in a cell of its own with the whole layer. But Rh(acac)(cod)* was sought by landing the free molecule, so a lower form may lie behind a barrier. A path may pass through such a form, and the values still count from the given one.", "the_layer_alone_in_rev-vdW-DF2": {"copies_by_their_bonds": {"O to 3 Rh": 8}}, "search": "The learned potential PET-MAD began 32 scans, tried tops in 128 further arrangements of the spectators, and refined the lowest. Another search began from a low pose of Rh(acac)(cod)* that DFT had relaxed. DFT tried only the lowest few paths, and a lower one may exist. Moves between sites, of the spectators too, are taken to be faster than the step.", "known_errors": ["Against 15 barriers of small molecules on Ru, Rh, Ir and NiAl, derived from measurements (three are those of functionals that match molecular beams, one of them RPBE), the mean absolute error was 0.41 eV (46% of the mean size) in rev-vdW-DF2, 0.50 (55%) in r²SCAN+rVV10, 0.35 (39%) in optB88-vdW and 0.16 (18%) in RPBE. On average rev-vdW-DF2 put the 7 from the gas 0.56 eV (77%) too low, the 5 splittings on the surface 0.29 eV (31%) too low and the 3 recombinations 0.28 eV (22%) too high. In rev-vdW-DF2, 29 differences between them of over 0.2 eV (0.87 on average) were 58% off, and 86% had the right sign. So rev-vdW-DF2 missed our pass mark (0.2 eV and 25%, with differences under 50% off and 85% right in sign). RPBE met it. Trends between faces are barely tested. No measured case had a halogen, a precursor or a large ligand, or was on Mo or a silicide.", "In all 26 whole reactions that were checked against tabulated enthalpies (of metal halides, carbonyls and RuO₄), all four methods put the way from the gaseous precursor to the film too far uphill, by a mean 1.6 to 1.9 eV a molecule (47% to 57% of the mean size). Their spread doesn't show this error, and how it's shared among the steps is unknown.", "That check is of clean faces. Among spectators only two values were checked, water's binding among O on Ru and CO's barrier to burning among O on Rh (with 0.44 of a layer, against the measured 0.5), and the mean absolute error was 0.18 eV (20% of the mean size) in rev-vdW-DF2, 0.33 (37%) in r²SCAN+rVV10, 0.18 (21%) in optB88-vdW and 0.27 (30%) in RPBE. These are too few for a pass.", "A lower arrangement may exist. A fragment that is no step's reactant has seldom had such a start.", "Of 161 random states and tops on covered faces, a search twice as long from another seed found one lower by over 0.1 eV for 29 (18%), by 1.12 eV at most, and only a higher one for 25. It found one for 1 of the 2 that had none.", "In 14 random cases with no spin in the narrower cells, VASP's r²SCAN+rVV10 gave the saddles' heights over their two ends within 0.008 eV of this program's on average (1.0% of their mean size), and 0.04 eV at worst."], "outcome": "The top is a saddle that was converged on DFT's forces, with a negative curvature along its mode. DFT relaxations from its two sides gave the structures before and after it. Those could stop at 0.05 eV/Å, so either may be a shelf and no true minimum. It's the highest point of a path of several stages, not all of which DFT followed.", "top_above_the_reactants_eV": {"covered": {"rev-vdW-DF2": 0.36, "r²SCAN+rVV10": 0.38, "optB88-vdW": 0.3, "RPBE": 0.07, "range": "0.31 eV, 112% of their mean size (0.08 eV without RPBE)"}, "clean": {"rev-vdW-DF2": 0.35, "r²SCAN+rVV10": 0.48, "optB88-vdW": 0.36, "RPBE": 0.08}}, "top_above_the_free_molecule_eV": {"covered": {"rev-vdW-DF2": -1.52, "r²SCAN+rVV10": -2.3, "optB88-vdW": -1.7, "RPBE": 1.69, "range": "3.99 eV, 221% of their mean size (0.78 eV without RPBE)", "signs": "differ, but only by RPBE's"}, "clean": {"rev-vdW-DF2": -2.33, "r²SCAN+rVV10": -2.9, "optB88-vdW": -2.38, "RPBE": 0.59}}, "rise_of_the_top_from_the_clean_face_eV": {"rev-vdW-DF2": 0.81, "r²SCAN+rVV10": 0.6, "optB88-vdW": 0.68, "RPBE": 1.1, "range": "0.50 eV, 63% of their mean size (0.21 eV without RPBE)", "signs": "agree"}, "entrance": "PET-MAD pressed the molecule through the layer onto the slab and lifted it off in several ways, and DFT relaxed only the highest point of the lowest one or two, with the height of its centre held and springs that keep its bonds from stretching far, which can raise it. A point whose layer then moved by over 0.8 Å is passed over, so the easiest way in may be lower. It lay 2.5 Å from the slab, and at -0.79 eV against the free molecule in rev-vdW-DF2. So no clear barrier over the gas was seen, but the potential may hide one further in.", "rates": {"about": "By transition-state theory, at kT/h over the highest in free energy of the top and the two sides, with no tunnelling, diffusion or count of equivalent paths. Where two fragments meet, a constant is per site, and is to be multiplied by both coverages. The adsorbate's atoms vibrate harmonically on a rigid slab, with imaginary modes and those under 50 cm⁻¹ raised to that, which understates the entropy of what is loosely bound. They leave out the layer's own vibrations and the entropy of its arrangements. The products apart have no energy here, so no rise to them is counted.", "°C": [200, 300, 400], "forward": {"rev-vdW-DF2_zero_point_change_to_the_top_eV": -0.05, "rev-vdW-DF2_prefactor_over_the_top_at_300_°C_per_s": "1.6e+14", "log10_rate_constant_per_s": {"rev-vdW-DF2": [10.8, 11.5, 12.0], "r²SCAN+rVV10": [10.6, 11.3, 11.8], "optB88-vdW": [11.4, 12.0, 12.4], "RPBE": [13.0, 13.1, 13.1], "range": [2.4, 1.8, 1.3], "range_without_RPBE": [0.8, 0.7, 0.6]}}, "from_the_gas": {"about": "Of an ideal gas that is trapped at every collision, and then either leaves or takes this step, on 15 sites a nm². It assumes a free way to where the path begins, which may be a ready hole in the layer, so the real chance may be orders of magnitude lower.", "collisions_per_site_and_s_at_10_Pa": [4600.0, 4200.0, 3800.0], "log10_chance_per_collision_if_the_way_in_is_free": {"rev-vdW-DF2": [0.0, 0.0, 0.0], "r²SCAN+rVV10": [0.0, 0.0, 0.0], "optB88-vdW": [0.0, 0.0, 0.0], "RPBE": [-24.4, -21.3, -19.1], "range": [24.4, 21.3, 19.1], "range_without_RPBE": [0.0, 0.0, 0.0]}}}, "in_rev-vdW-DF2": {"apart": {"Rh(acac)(cod)*": "Rh to 2 Rh; C to 1 Rh (×3); O to 1 Rh (×2)"}, "along_the_path": {"before": {"eV_against_the_top_on_the_structures_mesh": -0.14, "parting_Rh1–O7_Å": 2.12, "bonded": "Rh to 2 Rh; O to 1 Rh (×2); C to 1 Rh (×2); H to 1 Rh"}, "top": {"eV_against_the_top_on_the_structures_mesh": 0.0, "parting_Rh1–O7_Å": 2.62, "bonded": "Rh to 3 Rh; O to 1 Rh (×2); C to 1 Rh (×2)"}, "after": {"eV_against_the_top_on_the_structures_mesh": -0.3, "parting_Rh1–O7_Å": 3.27, "bonded": "Rh to 3 Rh; O to 1 Rh (×2); C to 1 Rh"}}, "at_the_top": {"bonds_to_the_slab_Å": {"Rh1–Rh(s)": [2.65, 2.65, 3.07], "O7–Rh(s)": [2.11], "C8–Rh(s)": [2.18], "C10–Rh(s)": [2.38], "O15–Rh(s)": [2.08]}, "own_bonds_Å": {"C2–C6": 1.5, "C6–O7": 1.28, "C6–C8": 1.45, "C8–C10": 1.46, "C10–C11": 1.51, "C10–O15": 1.31, "Rh1–C16": 2.15, "Rh1–C18": 2.15, "C16–C18": 1.41, "C18–C20": 1.52, "C20–C23": 1.54, "Rh1–C26": 2.11, "C23–C26": 1.51, "Rh1–C28": 2.13, "C26–C28": 1.43, "C28–C30": 1.52, "C16–C33": 1.51, "C30–C33": 1.54}, "bader_charge_e": 0.05, "bader_charges_e": {"Rh1": 0.4, "C2": 0.01, "C6": 0.77, "O7": -1.09, "C8": -0.11, "C10": 0.68, "C11": 0.0, "O15": -1.05, "C16": -0.07, "C18": -0.09, "C20": 0.05, "C23": 0.05, "C26": -0.07, "C28": -0.08, "C30": 0.05, "C33": 0.05}, "work_function_eV": {"the_layer_alone": 6.08, "with_it": 4.47}, "wavenumbers_cm-1": "58i 39 48 54 64 71 76 87 105 110 115 125 171 190 204 219 225 250 257 267 287 318 346 365 373 401 422 455 459 483 507 527 559 609 654 671 763 769 806 813 842 846 851 874 879 908 934 957 958 970 971 975 983 985 988 1052 1070 1137 1142 1150 1159 1189 1191 1208 1217 1272 1278 1283 1310 1317 1330 1336 1341 1351 1367 1392 1400 1406 1410 1415 1418 1432 1434 1438 1457 1461 2832 2869 2891 2903 2921 2934 2943 2956 2957 2975 2989 2995 2999 3007 3027 3039 3043 3045 3054", "to_the_nearest_spectators_Å": ["H35–O(l) 2.47", "H29–O(l) 2.59", "H9–O(l) 2.62"], "structure_Å": "Rh1 0.00 0.00 2.20; C2 -4.39 0.88 3.40; H3 -4.41 -0.19 3.18; H4 -4.02 1.02 4.43; H5 -5.41 1.30 3.35; C6 -3.46 1.59 2.46; O7 -2.45 0.93 2.03; C8 -3.63 3.00 2.21; H9 -4.55 3.43 2.62; C10 -2.50 3.92 2.18; C11 -2.68 5.28 2.82; H12 -2.30 5.20 3.86; H13 -3.72 5.62 2.83; H14 -2.05 6.04 2.32; O15 -1.26 3.53 2.01; C16 0.94 1.52 3.40; H17 0.76 2.47 2.89; C18 -0.15 0.96 4.12; H19 -1.09 1.52 4.06; C20 -0.01 -0.02 5.27; H21 -0.77 0.21 6.03; H22 0.97 0.12 5.76; C23 -0.18 -1.47 4.78; H24 0.26 -2.18 5.50; H25 -1.26 -1.71 4.73; C26 0.39 -1.69 3.40; H27 0.00 -2.57 2.87; C28 1.63 -1.16 2.93; H29 2.10 -1.77 2.13; C30 2.63 -0.36 3.74; H31 3.64 -0.57 3.36; H32 2.61 -0.71 4.78; C33 2.38 1.16 3.66; H34 2.73 1.67 4.58; H35 2.98 1.58 2.83; Rh(s) 1.78 -1.13 -0.03; Rh(s) 0.51 1.17 -0.13; Rh(s) -0.86 -1.20 -0.01; Rh(s) -2.19 1.15 -0.06; Rh(s) -3.53 3.48 0.08; Rh(s) -0.89 3.46 -0.03; O(l) 4.52 0.51 1.22; O(l) 1.86 -4.20 1.25; O(l) -6.19 4.94 1.24"}}, "notes": ["On the clean face, the Rh–O distance is already 2.63 Å in the minimum before the saddle, which is past what counts as a bond.", "In RPBE the reactant lies above the free molecule at this structure, so barriers and rates from that state mean little there."], "run_times": ["a search for a fragment's layers with the learned potential PET-MAD (133 atoms): 1,316 s on 16 vCPUs (AMD EPYC).", "anneals by molecular dynamics, and relaxations with a learned potential, and not DFT (108 atoms): 112 s on one shared H100.", "relaxations with a learned potential, and not DFT (108 atoms): 1 s on one shared H100.", "rev-vdW-DF2 relaxation of a slab in our DFT code, 4 runs (108 atoms): 73 to 109 s each on 16 vCPUs (AMD EPYC).", "rev-vdW-DF2 single point on a slab in our DFT code, with a search for lower electronic states, 4 runs (108 to 143 atoms): 47 to 1,023 s each on 16 vCPUs (AMD EPYC).", "a search for a fragment's poses with the learned potential PET-MAD (135 atoms): 2,110 s on 16 vCPUs (AMD EPYC).", "a search for a step's saddles with the learned potential PET-MAD, 3 runs (135 to 143 atoms): 2,506 to 4,250 s each on 16 vCPUs (AMD EPYC, Intel Xeon).", "a search for a fragment's poses among spectators with the learned potential PET-MAD (143 atoms): 2,056 s on 16 vCPUs (AMD EPYC).", "rev-vdW-DF2 search for a saddle and its ends in our DFT code, with the learned potential PET-MAD choosing the steps, 2 runs (143 atoms): 2,205 to 3,860 s each on 16 vCPUs (AMD EPYC).", "r²SCAN+rVV10 single point on a slab in our DFT code, with a search for lower electronic states, 2 runs (108 to 143 atoms): 278 to 680 s each on 16 vCPUs (AMD EPYC, Intel Xeon).", "optB88-vdW single point on a slab in our DFT code, with a search for lower electronic states, 2 runs (108 to 143 atoms): 90 to 215 s each on 16 vCPUs (AMD EPYC).", "RPBE single point on a slab in our DFT code, with a search for lower electronic states, 2 runs (108 to 143 atoms): 76 to 134 s each on 16 vCPUs (AMD EPYC).", "rev-vdW-DF2 force constants of an adsorbate by finite differences in our DFT code, 6 runs (143 atoms): 1,247 to 7,593 s each on 16 vCPUs (AMD EPYC, Intel Xeon)."]}